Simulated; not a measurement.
{"formula": "Fe6Si5", "space_group": "C2/m", "property": "orbital make-up of the electronic states", "method": {"name": "r²SCAN, with Löwdin's projections of the states", "program": "our DFT code", "known_error": "In our tests on 61 crystals, our DFT code and VASP agreed within 0.05 eV on a centre and 1 point on a share nine times in ten, but another choice of orbitals often changes a share by 10 to 60% of itself, and typically moves a centre by 0.1 eV, or by 0.3 for an early metal's d and 0.7 for a metal's p."}, "notes": ["Our DFT code projects the states on free atoms' orbitals, made orthogonal by Löwdin's method, and our own script averages over energy, so counts and shares are approximate.", "A shell's centre is the mean energy of the middle 80% of its filled states, over all its element's atoms, and its marks are the means around their 10% and 90% points. Its count includes its share of the bonds, so a formally empty shell has one too.", "Energies are from the Fermi level, and states are counted down to −12 eV, or −17 for Si 3p. A shell may have gaps between its marks, so its centre is a mean and needn't be a level. Weight in a distant band can pull a mark far out, and the centre too.", "Densities of states are of both spins, and are converged to about 5%, except beside narrow peaks and in dips. Those at the Fermi level are averaged over about 0.1 eV, so beside a steep edge they take in its tail.", "The rest of the states lies in shells that aren't named, such as most elements' outer s, or in no orbital, as between the atoms. Most metals' empty p shells aren't projected on, so their neighbours' counts and shares take in part of that weight.", "The remaining notes are on the crystal's structure and ground state.", "r²SCAN puts the magnetic metals Cr, Fe and Co too low in energy beside many of their compounds, so one that has been made can seem unstable, most of all where that element is among its competing phases.", "r²SCAN can give a metal moments that are too large, or that the real one lacks, and can choose the wrong order."], "values": {"filled_shells": {"Fe 3d": {"electrons_per_atom": 6.9, "centre_eV": -2.76, "lower_mark_eV": -5.2, "upper_mark_eV": -0.9}, "Si 3p": {"electrons_per_atom": 2.9, "centre_eV": -4.77, "lower_mark_eV": -9.0, "upper_mark_eV": -1.7}}, "states_at_the_fermi_level_per_eV_per_atom": 0.47, "mean_states_per_eV_per_atom_in_ranges_from_the_fermi_level": {"−1.5 to 0 eV": 0.61, "−0.3 to 0 eV": 0.43, "0 to 0.3 eV": 0.49, "0 to 1.5 eV": 0.64}, "shares_at_the_fermi_level_percent": {"Fe 3d": 78, "Si 3p": 14, "the rest": 8}, "states_at_the_fermi_level_per_eV_per_atom_of_its_element": {"Fe 3d": 0.68, "Si 3p": 0.15}}, "structure": {"cell": {"a": 9.455, "b": 7.615, "c": 7.555, "beta": 109.43}, "sites": [["Fe", "4e", 0.25, 0.25, 0], ["Fe", "4g", 0, 0.2492, 0], ["Fe", "4i", 0.0728, 0, 0.774], ["Fe", "4i", 0.3761, 0, 0.4857], ["Fe", "8j", 0.2078, 0.2552, 0.3239], ["Si", "4i", 0.1325, 0, 0.4986], ["Si", "4i", 0.1593, 0, 0.1235], ["Si", "4i", 0.3517, 0, 0.9019], ["Si", "8j", 0.0509, 0.3053, 0.7136]], "relaxed_in": "r²SCAN", "starting_structure": "a guess, made by putting other elements into another crystal's structure, and relaxing or resizing it with learned potentials"}, "ground_state": {"method": "r²SCAN", "program": "our DFT code", "energy_above_hull_meV_per_atom": 77, "magnetic_order": "ferromagnetic"}, "notes_on_the_results": {"notes": ["Within 1.5 eV of the Fermi level the density of states, per eV and atom and averaged over about 0.1 eV, is highest (0.85) at the lower end of that range. Within 1.5 eV of the Fermi level it is lowest (0.40) at −0.20 eV."]}, "run_times": {"this_property": ["Our DFT code, r²SCAN single point with density of states (22 atoms, 180 k-points, 1,296-point k-mesh for the density of states, spin-polarised): 3.1 min on 16 vCPUs (AMD EPYC)."]}}